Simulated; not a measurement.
{"title": "GaCH₃(g) → GaCH₃*, on Si(001)-2×1, with its top layer of As", "sort": "adsorption of a growth species", "process": "epitaxy on Si from the vapour, or its doping, pretreatment or contamination", "equation": "GaCH₃(g) → GaCH₃*", "surface": "Si(001)-2×1, with its top layer of As: rows of dimers, eight to a cell. It is clean. In the equation, * marks a group on the surface.", "molecules": ["monomethylgallium"], "series": [{"series": "adsorption of a growth species, as the reaction changes (crystal: Si; face: (001)-2×1; cover: none; top layers: with its top layer of As)", "what_changes": "the reaction", "here": "GaCH₃(g) → GaCH₃*"}, {"series": "adsorption of a growth species, as the top layers change (reaction: GaCH₃(g) → GaCH₃*; crystal: Si; face: (001)-2×1; cover: none)", "what_changes": "the top layers", "here": "with its top layer of As"}], "method": {"slab": "The slab has 7 atomic layers, and was built at the bulk's r²SCAN+rVV10 lattice constants. Its lowest two layers are held, as is the underside's ending of H. The top's reconstruction and cover were chosen, and weren't tested against others. For this record DFT relaxed all but the 64 held atoms of the slab's 144 (Si₉₆As₁₆H₃₂), in a periodic cell of 15.37 by 15.37 Å at 90° (2.36 nm²) that is 25 Å high. Any DFT that went into making the slab beforehand, as for its lattice constants, was done in our DFT code, another plane-wave PAW code.", "dft": "Plane-wave PAW DFT in VASP 6.6.1, with a cutoff of 500 eV, the single k-point (0.25, 0.25), Gaussian smearing of 0.02 eV and a dipole correction. Each gas is one molecule in a box, at the same cutoff. The PAW datasets are VASP's As_d, C_GW_new, Ga_d, H_GW and Si, whose projectors are applied in real space on slabs. Structures were converged on r²SCAN+rVV10's own forces, to 0.03 eV/Å unless a doubt says otherwise, by our optimiser, in which a learned potential only chooses the next point. Each energy is then a single point from a fresh start, with its total moment held at a whole number. Where a closed shell on a slab had orbitals that polarise easily, or a narrow gap, a start with opposed moments was tried too, and a triplet if that won, if the gap was narrow or, in r²SCAN+rVV10, if one atom had filled and empty levels close together. A molecule with a small gap was tried at other total moments. Other methods began from r²SCAN+rVV10's moments, and on a slab kept an open shell's total. The lowest state is given, and that search can miss a lower one. The values in HSE06-D3(BJ), rev-vdW-DF2 and RPBE are such single points on r²SCAN+rVV10's structures, and not those methods' own minima or saddles. RPBE has no dispersion term, so can put a state that dispersion binds, as it does a large adsorbed molecule, far too high. Short launches in RPBE start each run, seed its spins, and print the charges of r²SCAN+rVV10's orbitals, which they then hold still. Their energies and forces, of which VASP can warn, aren't used.", "search": "Where a state's sites or forms were searched, that was done with the potential PET-MAD (PET-MAD-S 1.6, learned from r²SCAN without spin), with D3(BJ) added. DFT relaxed the lowest few, and its lowest is given, passing over any that were seen to have split or swapped atoms. A lower form may exist. Further starts, with the atom inside an opened dimer, were built by rule. The potential also began with the molecule inside the surface's bonds, and from the forms that like molecules took on like faces."}, "known_errors": ["This sort of step hasn't been checked against measurements. Where 17 of our saddles' energies from the gas were set against experiments, mostly for small molecules on silicon and metals, r²SCAN+rVV10 was off by 0.38 eV on average (70% of their mean size), and too low in 16. On the same structures the error was 0.30 eV (55%) in rev-vdW-DF2, 0.28 eV (51%) in RPBE. These checks, and any counts of repeated searches, are from calculations in our DFT code, another code. On our DFT code's structures for 81 cases, VASP's barriers and energies differed from that code's by a mean 0.016 eV in r²SCAN+rVV10 (1.4% of their mean size), by 0.009 eV or less in HSE06-D3(BJ) and RPBE (under 1%), and by 0.031 eV in rev-vdW-DF2 (3%). In the 38 quickest of 64 cases that were repeated whole, r²SCAN+rVV10's values differed by a median 0.013 eV (1%). But three of those searches ended with another path or site, and had values up to fourfold, or 1.5 eV, apart.", "In our DFT code, a finer k-mesh moved barriers and reaction energies by under 0.01 eV on average (under 1%), and by 0.17 eV at most.", "Energies are electronic ones, extrapolated to no smearing, with no zero-point, thermal or entropy terms and no spin–orbit coupling. They hold for this slab and coverage, and the slab's size wasn't varied for this case."], "doubts": ["Some of these results are doubtful; see the notes after them."], "values": [{"quantity": "adsorption energy", "definition": "The energy with the molecule in the lowest place that was found, less that of the surface and the molecule apart, so it's negative where it binds. No path from the gas was calculated.", "eV": {"r²SCAN+rVV10": -2.36, "HSE06-D3(BJ)": -2.38, "rev-vdW-DF2": -1.94, "RPBE": -1.34}, "agreement": "The slab's 3 methods with dispersion agree on the sign, and span 0.44 eV, or 19% of r²SCAN+rVV10's value. RPBE, without dispersion, has the same sign as r²SCAN+rVV10."}], "notes": ["HSE06-D3(BJ)'s exact exchange is on VASP's coarser grid (PRECFOCK = Fast). "], "states": {"about": "All of these are r²SCAN+rVV10's, unless a key names another method. An atom's number is its place in the cell, and a bonded neighbour is any atom within about 1.3 times the sum of the covalent radii, which at a saddle can be a mere contact. A slab's gap and edges are those of the whole thin slab at its k-points, surface states and underside included, so they aren't the material's own. Those points omit Γ, so they can overstate even the slab's gap, and serve only to compare states. Where a molecule has no bound empty level, its LUMO is a state of its box. The dipole is the whole cell's, and is positive where its positive end is on top. Bader's charges are left out where their basins were doubtful, and on a slab with covalent bonds between like atoms, where their signs can mislead. Hirshfeld's are on another scale, and are usually several times smaller. ", "each": [{"state": "the surface", "formula": "Si₉₆As₁₆H₃₂", "forms_relaxed_by_dft": 2, "gap_eV": {"r²SCAN+rVV10": 1.82, "HSE06-D3(BJ)": 2.22}, "band_edges_from_the_vacuum_eV": {"r²SCAN+rVV10": {"highest_filled": -5.88, "lowest_empty": -4.06}, "HSE06-D3(BJ)": {"highest_filled": -6.08, "lowest_empty": -3.86}}, "dipole_e_Å": -0.67}, {"state": "GaCH₃ in the gas", "formula": "GaCH₃", "bonded_neighbours_Å": {"Ga1": "C2 2.02", "C2": "H5 1.10, H3 1.10, H4 1.10, Ga1 2.02"}, "hirshfeld_charges_e": {"Ga1": 0.22, "C2": -0.29}, "homo_lumo_gap_eV": {"r²SCAN+rVV10": 3.08, "HSE06-D3(BJ)": 3.62}}, {"state": "GaCH₃ on the surface", "formula": "GaSi₉₆As₁₆CH₃₅", "forms_relaxed_by_dft": 5, "bonded_neighbours_Å": {"Ga145": "C146 1.96, As1 2.42, As2 2.42", "C146": "H148 1.09, H149 1.09, H147 1.10, Ga145 1.96"}, "hirshfeld_charges_e": {"Ga145": 0.28, "C146": -0.23}, "gap_eV": {"r²SCAN+rVV10": 1.79, "HSE06-D3(BJ)": 2.2}, "band_edges_from_the_vacuum_eV": {"r²SCAN+rVV10": {"highest_filled": -5.7, "lowest_empty": -3.91}, "HSE06-D3(BJ)": {"highest_filled": -5.91, "lowest_empty": -3.71}}, "dipole_e_Å": -0.43, "positions_Å": "As1 -0.25 -0.01 15.20; As2 4.09 -0.01 15.20; Ga145 1.92 0.43 16.19; C146 1.92 1.38 17.91; H147 1.91 0.62 18.70; H148 2.82 1.98 18.02; H149 1.03 2.00 18.01"}]}, "notes_on_the_results": {"doubts": ["With the molecule on it, the slab's own As1–As2 parted, so the adsorption energy includes that opening."]}, "run_times": ["relaxations with the learned potential PET-MAD and D3(BJ), 2 runs (149 atoms): 119 to 385 s each on 8 vCPUs (AMD EPYC).", "r²SCAN+rVV10 relaxation in VASP, with the learned potential PET-MAD choosing the steps, 7 runs (144 to 149 atoms): 1,498 to 2,609 s each on 32 vCPUs (AMD EPYC, Intel Xeon).", "r²SCAN+rVV10 single point in VASP, after a rough start in RPBE, 7 runs (144 to 149 atoms): 707 to 1,999 s each on 32 vCPUs (AMD EPYC, Intel Xeon).", "rev-vdW-DF2 single point in VASP, after a rough start in RPBE, 2 runs (144 to 149 atoms): 987 to 2,229 s each on 16 vCPUs (AMD EPYC).", "RPBE single point in VASP, after a rough start in RPBE, 2 runs (144 to 149 atoms): 576 to 1,538 s each on 16 vCPUs (AMD EPYC).", "HSE06-D3(BJ) single point in VASP, after a rough start in RPBE, 2 runs (144 to 149 atoms): 2,584 to 2,667 s each on 32 vCPUs (AMD EPYC).", "r²SCAN+rVV10 relaxation of a molecule in VASP, with the learned potential PET-MAD choosing the steps (5 atoms): 1,376 s on 8 vCPUs (AMD EPYC).", "r²SCAN+rVV10 single point of a molecule in VASP, after a rough start in RPBE (5 atoms): 331 s on 8 vCPUs (AMD EPYC).", "rev-vdW-DF2 single point of a molecule in VASP, after a rough start in RPBE (5 atoms): 234 s on 8 vCPUs (AMD EPYC).", "RPBE single point of a molecule in VASP, after a rough start in RPBE (5 atoms): 148 s on 8 vCPUs (AMD EPYC).", "HSE06-D3(BJ) single point of a molecule in VASP, after a rough start in RPBE (5 atoms): 182 s on 8 vCPUs (AMD EPYC)."]}